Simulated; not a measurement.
{"formula": "NaTlCuCl6", "space_group": "C2", "property": "band gap", "method": {"name": "HSE06, without phonons or spin–orbit coupling, but for the values that name the coupling", "program": "dft", "known_error": "In our tests on 44 magnetic insulators of 3d metals, HSE06 missed the measured gap, mostly an edge of absorption, by 0.7 eV on average, and was usually too wide."}, "notes": ["Whether the gap is direct is judged in the zone of the magnetic cell, which is twice as large as the crystal's primitive cell and folds its bands.", "Excitations within a partly filled d shell can absorb light far below this gap.", "That is with the moments along c, and is only an estimate, since a magnet's band edges may be other states in the two methods.", "The remaining notes are on the crystal's structure and ground state.", "r²SCAN binds monovalent Cu in halides too weakly against divalent Cu and the metal, by 0.3 to 0.5 eV for each Cu atom in our tests against measurement. So it makes the real CuCl, CuBr and CuI unstable, and halides with less Cu too stable.", "r²SCAN+rVV10 can choose the wrong magnetic order, or give one to a crystal that really has none."], "caution": "The crystal's structure or ground state is in some doubt; see the notes after the results.", "structure": {"cell": {"a": 6.732, "b": 10.672, "c": 6.075, "beta": 94.03}, "sites": [["Na", "2a", 0, 0, 0], ["Tl", "2b", 0, 0.6706, 0.5], ["Cu", "2b", 0, 0.3239, 0.5], ["Cl", "4c", 0.1361, 0.4783, 0.7335], ["Cl", "4c", 0.1642, 0.1736, 0.7162], ["Cl", "4c", 0.1832, 0.8194, 0.7604]], "relaxed_in": "r²SCAN+rVV10", "starting_structure": "a calculated one from the Alexandria database"}, "values": {"band_gap_eV": 2.98, "gap_type": "indirect", "least_direct_gap_eV": 3.04, "band_gap_with_spin_orbit_eV": 2.97, "sizes_of_the_largest_moments_within_atomic_spheres_μB": {"Cu": 0.68}}, "ground_state": {"method": "r²SCAN+rVV10", "program": "dft", "energy_above_hull_meV_per_atom": 17, "band_gap_eV": 1.03, "band_gap_with_spin_orbit_eV": 1.02, "magnetic_order": "antiferromagnetic"}, "notes_on_the_results": {"notes": ["The gap with spin–orbit coupling is HSE06's, less the 0.01 eV that the coupling takes from the gap in r²SCAN+rVV10 on this structure.", "The remaining notes are on the crystal's structure and ground state.", "The crystal's relaxation began in space group P312 with 9 atoms in the primitive cell, and didn't keep that symmetry."]}, "run_times": {"this_property": ["HSE06 single point with band energies (18 atoms, 18 k-points, bands at 6 k-points, spin-polarised): 95 s on 16 vCPUs (Intel Xeon)."]}}